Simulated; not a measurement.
{"formula": "Mn2FeCoP2", "space_group": "Pmc2_1", "property": "plasma frequency and Fermi velocity", "method": {"name": "r²SCAN", "program": "The DFT code and BoltzTraP2 26.3.1", "known_error": "In our tests on 28 metals, its plasma frequencies missed the measured ones by 13% in the median and were mostly too high, most of all in the magnets Fe and FeSn, at 1.7 and 2.6 times the measured."}, "notes": ["BoltzTraP2 interpolated the bands from 342 irreducible k-points. The sums over the Fermi surface are at 300 K, without spin–orbit coupling. The plasma frequency is Drude's, unscreened. All electrons are taken to have one mean free path λ, which isn't calculated. Correlations that make electrons heavier are left out.", "These are the figures of the magnetic order that is given, and can change much with that order.", "The remaining notes are on the crystal's structure and ground state.", "r²SCAN puts the magnetic metals Cr, Fe and Co too low in energy beside many of their compounds, so one that has been made can seem unstable, most of all where that element is among its competing phases.", "A non-collinear magnetic order, of which none was calculated, may be lower.", "r²SCAN can give a metal moments that are too large, or that the real one lacks, and can choose the wrong order.", "r²SCAN's large moments on Mn made several metals' volumes over 5% too large in our tests."], "caution": "The crystal's structure or ground state is in some doubt; see the notes after the results.", "structure": {"cell": {"a": 3.569, "b": 6.603, "c": 5.949}, "sites": [["Mn", "2a", 0, 0.0764, 0], ["Mn", "2b", 0.5, 0.4229, 0.0352], ["Fe", "2a", 0, 0.3142, 0.3677], ["Co", "2b", 0.5, 0.1838, 0.6638], ["P", "2a", 0, 0.3719, 0.7387], ["P", "2b", 0.5, 0.1242, 0.2973]], "relaxed_in": "r²SCAN", "starting_structure": "a calculated one from the Materials Project"}, "values": {"plasma_frequency_eV": 1.84, "rms_fermi_velocity_1e5_m_per_s": 1.85, "resistivity_times_mean_free_path_1e-16_ohm_m2": 29.1, "lowest_plasma_frequency_eV": 0.86, "highest_plasma_frequency_eV": 2.26, "resistivity_times_mean_free_path_along_best_axis_1e-16_ohm_m2": 20.2, "resistivity_times_mean_free_path_along_worst_axis_1e-16_ohm_m2": 102}, "ground_state": {"method": "r²SCAN", "program": "dft", "energy_above_hull_meV_per_atom": 12, "magnetic_order": "antiferromagnetic"}, "notes_on_the_results": {"notes": ["The plasma frequency is 2.26 eV along a, 2.07 along c and 0.86 along b, with a root mean square of 1.84. On their own k-mesh, these sums have 0.44 states per eV and atom at the Fermi level.", "The resistivity times λ is 20.2 × 10⁻¹⁶ Ω m² along a, 22.8 along c and 102 along b, with a harmonic mean of 29.1.", "The remaining notes are on the crystal's structure and ground state.", "Against the structure on which the magnetic orders were first compared, the lowest one's relaxation strains the crystal by up to 1.7% and shifts atoms by up to 0.05 Å."]}, "run_times": {"this_property": ["r²SCAN single point with band energies, 5 runs (24 atoms, 330 k-points, spin-polarised): from 87 s (bands at 60 k-points) to 3.8 min (bands at 320 k-points) on 16 vCPUs (AMD EPYC), summing to 15 min.", "BoltzTraP2, band interpolation and Boltzmann transport, 3 runs (24 atoms, 16 bands): from 4 s (60 irreducible k-points) to 6 s (342 irreducible k-points) on 4 vCPUs (AMD EPYC), summing to 14 s.", "Together these used 3.9 vCPU-hours."]}}